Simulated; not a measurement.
{"formula": "Sc2Mn2Fe15", "space_group": "R-3m", "property": "orbital make-up of the electronic states", "method": {"name": "r²SCAN, with Löwdin's projections of the states", "program": "our DFT code", "known_error": "In our tests on 61 crystals, our DFT code and VASP agreed within 0.05 eV on a centre and 1 point on a share nine times in ten, but another choice of orbitals often changes a share by 10 to 60% of itself, and typically moves a centre by 0.1 eV, or by 0.3 for an early metal's d and 0.7 for a metal's p."}, "notes": ["Our DFT code projects the states on free atoms' orbitals, made orthogonal by Löwdin's method, and our own script averages over energy, so counts and shares are approximate.", "A shell's centre is the mean energy of the middle 80% of its filled states, over all its element's atoms, and its marks are the means around their 10% and 90% points. Its count includes its share of the bonds, so a formally empty shell has one too.", "Energies are from the Fermi level, and states are counted down to −12 eV, or −17 for Sc 3d. A shell may have gaps between its marks, so its centre is a mean and needn't be a level. Weight in a distant band can pull a mark far out, and the centre too.", "Densities of states are of both spins, and are converged to about 5%, except beside narrow peaks and in dips. Those at the Fermi level are averaged over about 0.1 eV, so beside a steep edge they take in its tail.", "The rest of the states lies in shells that aren't named, such as most elements' outer s, or in no orbital, as between the atoms. Most metals' empty p shells aren't projected on, so their neighbours' counts and shares take in part of that weight.", "The d shell of Sc is wide enough to take in part of the neighbours' states, so its weight in the filled states and at the Fermi level can be too high.", "The remaining notes are on the crystal's structure and ground state.", "r²SCAN puts the magnetic metals Cr, Fe and Co too low in energy beside many of their compounds, so one that has been made can seem unstable, most of all where that element is among its competing phases.", "r²SCAN can give a metal moments that are too large, or that the real one lacks, and can choose the wrong order."], "values": {"filled_shells": {"Sc 3d": {"electrons_per_atom": 1.9, "centre_eV": -1.73, "lower_mark_eV": -4.1, "upper_mark_eV": -0.3}, "Mn 3d": {"electrons_per_atom": 5.7, "centre_eV": -2.25, "lower_mark_eV": -4.2, "upper_mark_eV": -0.8}, "Fe 3d": {"electrons_per_atom": 6.8, "centre_eV": -2.35, "lower_mark_eV": -4.3, "upper_mark_eV": -0.7}}, "states_at_the_fermi_level_per_eV_per_atom": 0.69, "mean_states_per_eV_per_atom_in_ranges_from_the_fermi_level": {"−1.5 to 0 eV": 1.45, "−0.3 to 0 eV": 0.72, "0 to 0.3 eV": 0.44, "0 to 1.5 eV": 0.69}, "shares_at_the_fermi_level_percent": {"Fe 3d": 68, "Mn 3d": 10, "Sc 3d": 7, "the rest": 16}, "states_at_the_fermi_level_per_eV_per_atom_of_its_element": {"Sc 3d": 0.43, "Mn 3d": 0.63, "Fe 3d": 0.59}}, "structure": {"cell": {"a": 8.517, "c": 12.202}, "sites": [["Sc", "6c", 0, 0, 0.3458], ["Mn", "6c", 0, 0, 0.105], ["Fe", "9d", 0.5, 0, 0.5], ["Fe", "18f", 0.3036, 0, 0], ["Fe", "18h", 0.1693, 0.8307, 0.1775]], "relaxed_in": "r²SCAN", "starting_structure": "a guess, made by putting other elements into a known structure and scaling its cell"}, "ground_state": {"method": "r²SCAN", "program": "our DFT code", "energy_above_hull_meV_per_atom": 86, "magnetic_order": "ferrimagnetic"}, "notes_on_the_results": {"notes": ["Within 1.5 eV of the Fermi level the density of states, per eV and atom and averaged over about 0.1 eV, is highest (2.02) at the lower end of that range. Within 1.5 eV of the Fermi level it is lowest (0.38) at +0.15 eV."]}, "run_times": {"this_property": ["Our DFT code, r²SCAN single point with density of states (19 atoms, 6×6×6 k-mesh, 11×11×11 k-mesh for the density of states, spin-polarised): 87 s on 16 vCPUs (AMD EPYC)."]}}